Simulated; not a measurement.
{"material": "amorphous Si₆₀La₂₄B₁₆ oxynitride with 45% N", "nominal_atomic_percent": {"B": 6.48, "La": 9.72, "N": 26.78, "O": 32.73, "Si": 24.3}, "how_its_cells_were_made": "The learned potential PET-MAD-S 1.6 cooled 6 melts of about 101 atoms (starting temperature 4000 to 4400 K) at 110 to 120 K/ps, with its pressure corrected to DFT's, to 45% of their starting temperature, and then to 300 K in a few ps. VASP, in r²SCAN+rVV10 without spin, then relaxed each glass's atoms and volume at 0 K. Springs kept the hot anions from pairing. So fast a quench leaves more disorder than a real glass has, and the composition may really crystallise or unmix.", "cell": "Number 3 of 6. One cell's values scatter about the glass's.", "atoms_in_the_cell": {"B": 7, "La": 10, "N": 27, "O": 33, "Si": 24}, "structure": {"method": "A learned potential's quench, last relaxed in r²SCAN+rVV10 by our DFT code.", "cubic_cell_side_angstrom": 10.893, "positions_angstrom": {"B": [[5.14, 0.09, 3.97], [5.25, 8.76, 5.45], [8.14, 6.42, 3.63], [4.64, 8.92, 2.48], [3.51, 4.91, 1.99], [9.83, 2.28, 8.5], [8.31, 0.59, 9.74]], "La": [[6.91, 2.81, 8.63], [0.38, 6.63, 3.69], [5.41, 0.74, 1.12], [8.39, 9.4, 4.35], [10.32, 10.72, 7.37], [2.21, 2.72, 3.76], [4.58, 7.15, 8.6], [2.94, 0.77, 8.42], [4.93, 6.02, 4.86], [9.3, 3.07, 1.49]], "N": [[8.76, 1.24, 8.57], [7.71, 9.98, 6.69], [0.65, 4.97, 9.99], [8.93, 6.15, 9.61], [6.92, 5.71, 3.17], [6.91, 0.43, 9.99], [1.59, 8.59, 4.9], [2.08, 4.19, 7.56], [4.7, 5.36, 1.25], [10.52, 10.74, 4.91], [1.63, 0.06, 3.38], [6.02, 5.22, 9.61], [6.27, 3.97, 5.17], [9.32, 3.57, 8.78], [10.46, 5.65, 7.21], [1.57, 6.83, 1.45], [4.18, 8.09, 6.06], [5.32, 10.04, 2.99], [8.83, 7.45, 2.93], [2.83, 1.28, 1.37], [7.12, 6.85, 0.7], [4.27, 10.57, 10.08], [6.27, 8.74, 8.77], [8.62, 5.71, 4.84], [2.41, 4.15, 1.28], [3.37, 9.16, 1.86], [4.95, 1.49, 3.92]], "O": [[4.51, 5.32, 7.06], [5.17, 7.61, 2.53], [2.01, 0.12, 6.21], [9.01, 8.85, 8.74], [3.89, 3.08, 5.72], [7.92, 7.13, 7.15], [0.02, 2.07, 2.99], [1.27, 9.68, 0.92], [3.41, 4.96, 3.34], [9.85, 7.88, 5.57], [2.17, 2.71, 9.92], [7.72, 1.14, 1.81], [2.27, 7.94, 7.73], [6.33, 8.12, 4.98], [5.35, 0.15, 7.8], [9.26, 0.27, 10.76], [5.32, 10.28, 5.38], [1.22, 10.05, 8.86], [6.48, 1.61, 6.15], [2.66, 8.07, 10.2], [0.17, 1.87, 8.07], [0.26, 7.63, 9.34], [0.83, 4.31, 5.01], [10.72, 4.96, 1.82], [7.72, 4.14, 0.27], [4.53, 3.01, 0.1], [8.39, 3.29, 3.48], [7.7, 9.45, 1.52], [2.05, 6.27, 5.83], [9.54, 8.15, 0.39], [9.81, 10.59, 2.38], [3.38, 5.05, 9.74], [4.45, 2.87, 8.2]], "Si": [[9.21, 6.55, 6.26], [1.56, 8.52, 9.07], [9.61, 7.71, 9.75], [1.99, 4.24, 9.27], [5.97, 6.35, 1.87], [6.34, 0.04, 6.55], [7.64, 8.65, 7.79], [7.57, 4.4, 4.24], [1.06, 5.33, 0.83], [1.05, 5.05, 6.44], [5.45, 2.52, 5.14], [8.59, 10.81, 1.3], [2.91, 2.67, 0.5], [2.21, 8.28, 0.92], [3.77, 3.9, 7.17], [10.83, 0.52, 3.38], [10.08, 5.05, 8.88], [7.49, 5.58, 10.45], [1.36, 10.24, 4.95], [2.5, 7.87, 6.08], [8.29, 7.91, 1.39], [2.33, 10.6, 1.84], [5.72, 10.31, 9.29], [4.77, 4.63, 10.58]]}}, "density": {"method": "The volume that VASP's r²SCAN+rVV10 gave after the learned potential's quench.", "known_error": "It was 4% from the measured density (root mean square) in 45 oxide glasses and dense films.", "g_per_cm3": 3.91}, "thermal_conductivity": {"method": "Calculated by the harmonic theory of Allen and Feldman, in r²SCAN+rVV10 without spin, by our plane-wave PAW DFT code. That relaxed the cell's atoms again at its volume, to 0.003 eV/Å, and found its force constants by perturbation theory, at 500 eV and Γ. They were interpolated to 4×4×4 wavevectors, with the long-ranged forces of the Born charges. A mode's diffusivity sums its couplings to the others by the heat flux, and we gave that sum's delta function a Gaussian's standard deviation of 1.5 meV, which is four spacings of the lower half of the modes. The modes have Bose–Einstein statistics, and the structure is frozen at every temperature. Anharmonicity, the long free paths of sound waves, any electrons' heat and a film's interfaces are left out.", "known_error": "It usually reads low, and it failed its check on films. For about 55 bulk oxide glasses at room temperature, it gave a median 0.8 of the measured value, and 0.65 to 1.1 for eight in ten. About a quarter of those were measured as diffusivities, which we multiplied by our own heat capacities. For 19 oxide and nitride films the median was 0.8 too, but that range was 0.5 to 1.6, and it predicted the changes between one laboratory's films no better than assuming none. In–Zn and In–Ga–Zn oxides read 0.45 to 0.75, and no oxide of Hf or Zr could be checked. Other temperatures are nearly unchecked, and the cold values can be much lower still, as Si₃N₄'s was at 100 K.", "at_300_k_w_per_m_k": 0.794, "along_x_y_and_z_at_300_k_w_per_m_k": [0.759, 0.84, 0.784], "by_temperature_w_per_m_k": {"100 K": 0.361, "150 K": 0.522, "200 K": 0.641, "250 K": 0.729, "300 K": 0.794, "400 K": 0.883, "500 K": 0.937, "600 K": 0.972}}, "dielectric_response": {"method": "Perturbation theory in r²SCAN+rVV10 by our DFT code, on a shifted 2×2×2 mesh, with the ions' part from the harmonic modes at Γ. One soft mode can dominate that part in a cell.", "known_error": "These weren't themselves checked against measurements. In 356 oxide cells both constants were a median 2% above those of a method in VASP, whose static constant erred by about 25% against measured oxides. That one was 1.6 to 1.8 times too high for five of nine films with much La or Zr, and only 0.4 to 0.6 of the four highest measured constants, those of Nb₂O₅, SrTa₂O₆, LaLuO₃ and a bismuth borate.", "electronic_dielectric_constant": 3.64, "static_dielectric_constant": 11.4, "mean_born_charges_e": {"B": 2.05, "La": 4.0, "N": -2.41, "O": -2.04, "Si": 3.25}}, "run_times": ["r²SCAN+rVV10 relaxation, perturbation theory with a field and Allen–Feldman sums in our DFT code (101 atoms): 525 s on 16 vCPUs (AMD EPYC)."]}